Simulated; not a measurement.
{"series": "Al in place of Ti at the interfaces of TiSi2 (C54)", "what_changes": "the other material or the faces that meet", "about": "These values are gathered from the members' own records, and the series may have further members that aren't given here. A pair of members is compared in the methods that have both. The methods disagree on it if two put it in opposite orders, each by more than any stated margin, and it's otherwise too close to tell if one is within that margin. Signs are counted likewise. A percentage is null where the mean size is within the margin. Agreement between methods doesn't show that they're right.", "quantities": [{"quantity": "segregation energy, in eV: the guest's lowest form at the interface less its lowest in the bulk, so negative where it's bound", "methods_and_checks": [{"for": ["coincidence interface of C54 TiSi2(001) with two sheets of graphene"], "about": "r²SCAN+rVV10 relaxations, from a learned potential's search, with the other methods as single points on those structures, scaled to their own lattices. They're at 0 K, with one guest in a small periodic cell. A guest is kept to its named sort of site, in the bulk too, though it may prefer another. In our tests on 6 cases at interfaces, twice the area moved the lowest segregation energy by 0.04 eV on average (8% of the mean size, and at most 0.11 eV), and the change in the work of separation by 0.07 eV on average (8% of the mean size, and at most 0.18 eV). Harder searches on other potentials found a form over 0.05 eV lower, in the bulk or at the interface, in none of 20 random cases, and on the faces in 4 of 20. None of those tests had a compound wire or SiO2. Too few measurements could be compared to pass or fail our segregation energies at interfaces. Against the only one, a loosely measured enthalpy at Al's interface with Al₂O₃, r²SCAN bound the guest too weakly, by 57% of the measured size."}, {"for": ["coincidence interface of C54 TiSi2(001) with Si-terminated 3C-SiC(111)", "coincidence interface of C54 TiSi2(001) with N-terminated wurtzite AlN(000-1)", "coincidence interface of C54 TiSi2(001) with bcc Ta(110)", "coincidence interface of C54 TiSi2(001) with Ta-terminated WC-type TaN(0001)", "coincidence interface of C54 TiSi2(001) with Ru(0001)", "coherent interface of C54 TiSi2(001) with O-terminated α-quartz SiO2(0001)"], "about": "r²SCAN relaxations, from a learned potential's search, with the other methods as single points on those structures, scaled to their own lattices. They're at 0 K, with one guest in a small periodic cell. A guest is kept to its named sort of site, in the bulk too, though it may prefer another. In our tests on 6 cases at interfaces, twice the area moved the lowest segregation energy by 0.04 eV on average (8% of the mean size, and at most 0.11 eV), and the change in the work of separation by 0.07 eV on average (8% of the mean size, and at most 0.18 eV). Harder searches on other potentials found a form over 0.05 eV lower, in the bulk or at the interface, in none of 20 random cases, and on the faces in 4 of 20. None of those tests had a compound wire or SiO2. Too few measurements could be compared to pass or fail our segregation energies at interfaces. Against the only one, a loosely measured enthalpy at Al's interface with Al₂O₃, r²SCAN bound the guest too weakly, by 57% of the measured size."}, {"for": ["coincidence interface of C54 TiSi2(001) with hcp Co(0001)"], "about": "A guest is kept to its named sort of site, in the bulk too, though it may prefer another. In our tests on 6 cases at interfaces, twice the area moved the lowest segregation energy by 0.04 eV on average (8% of the mean size, and at most 0.11 eV), and the change in the work of separation by 0.07 eV on average (8% of the mean size, and at most 0.18 eV). Harder searches on other potentials found a form over 0.05 eV lower, in the bulk or at the interface, in none of 20 random cases, and on the faces in 4 of 20. None of those tests had a compound wire or SiO2. Too few measurements could be compared to pass or fail our segregation energies at interfaces. Against the only one, a loosely measured enthalpy at Al's interface with Al₂O₃, r²SCAN bound the guest too weakly, by 57% of the measured size."}], "members": [{"member": "coincidence interface of C54 TiSi2(001) with two sheets of graphene", "note": "The clean interface already has Si on a site of the crystal's Ti (2.0 Å from the plane). Sites here are named by their atoms in the clean cell. So a guest or vacancy in such an atom's place is really on the other sublattice, and its binding includes that antisite's removal, while the other element in its place restores the crystal's order.", "r²SCAN+rVV10": -1.66, "rev-vdW-DF2": -1.68, "RPBE+D4": -2.0}, {"member": "coincidence interface of C54 TiSi2(001) with Si-terminated 3C-SiC(111)", "note": "The clean interface already has Ti on a site of the crystal's Si (0.8 Å from the plane) and Si on a site of the crystal's Ti (1.4 Å from the plane). Sites here are named by their atoms in the clean cell. So a guest or vacancy in such an atom's place is really on the other sublattice, and its binding includes that antisite's removal, while the other element in its place restores the crystal's order.", "r²SCAN": -1.27, "PBEsol": -1.09, "RPBE": -1.19}, {"member": "coincidence interface of C54 TiSi2(001) with N-terminated wurtzite AlN(000-1)", "note": "Unlike atoms of the wire have changed places beside the clean interface, so some may lie on the other element's sites. Sites here are named by their atoms in the clean cell. So a guest or vacancy in such an atom's place is really on the other sublattice, and its binding includes that antisite's removal, while the other element in its place restores the crystal's order.", "r²SCAN": -2.11, "PBEsol": -2.05, "RPBE": -1.99}, {"member": "coincidence interface of C54 TiSi2(001) with bcc Ta(110)", "r²SCAN": -1.95, "PBEsol": -1.95, "RPBE": -1.86}, {"member": "coincidence interface of C54 TiSi2(001) with Ta-terminated WC-type TaN(0001)", "note": "In r²SCAN, at the interface, the cell without the guest is magnetic, which may be an artefact.", "r²SCAN": -1.93, "PBEsol": -1.88, "RPBE": -1.85}, {"member": "coincidence interface of C54 TiSi2(001) with hcp Co(0001)"}, {"member": "coincidence interface of C54 TiSi2(001) with Ru(0001)", "r²SCAN": -1.84, "PBEsol": -1.77, "RPBE": -1.74}, {"member": "coherent interface of C54 TiSi2(001) with O-terminated α-quartz SiO2(0001)", "r²SCAN": -2.79, "PBEsol": -2.42, "RPBE": -2.61}]}, {"quantity": "change in the ideal work of separation, in eV for each guest, when the interface is parted into two free faces, with the guest on the face of the wire", "methods_and_checks": [{"for": ["coincidence interface of C54 TiSi2(001) with two sheets of graphene"], "about": "r²SCAN+rVV10 relaxations, from a learned potential's search, with the other methods as single points on those structures, scaled to their own lattices. They're at 0 K, with one guest in a small periodic cell. A guest is kept to its named sort of site, in the bulk too, though it may prefer another. In our tests on 6 cases at interfaces, twice the area moved the lowest segregation energy by 0.04 eV on average (8% of the mean size, and at most 0.11 eV), and the change in the work of separation by 0.07 eV on average (8% of the mean size, and at most 0.18 eV). Harder searches on other potentials found a form over 0.05 eV lower, in the bulk or at the interface, in none of 20 random cases, and on the faces in 4 of 20. None of those tests had a compound wire or SiO2. This sort missed its lab check, of the sign of a guest's effect on adhesion. With the guest in the lowest form that counted on either face, r²SCAN (in some cases r²SCAN+rVV10) had the right sign in 12 of 13 cases where it lowers a measured adhesion, and in 6 of 11 where it raises one (3 of 11 before we found values on oxides' faces unsound, and stopped counting them). With the guest kept on the wire's face those were 9 of 13 and 9 of 11. Most of the measurements are loose, and a bare face can be far more reactive than a real one."}, {"for": ["coincidence interface of C54 TiSi2(001) with Si-terminated 3C-SiC(111)", "coincidence interface of C54 TiSi2(001) with bcc Ta(110)", "coincidence interface of C54 TiSi2(001) with Ta-terminated WC-type TaN(0001)", "coincidence interface of C54 TiSi2(001) with Ru(0001)", "coherent interface of C54 TiSi2(001) with O-terminated α-quartz SiO2(0001)"], "about": "r²SCAN relaxations, from a learned potential's search, with the other methods as single points on those structures, scaled to their own lattices. They're at 0 K, with one guest in a small periodic cell. A guest is kept to its named sort of site, in the bulk too, though it may prefer another. In our tests on 6 cases at interfaces, twice the area moved the lowest segregation energy by 0.04 eV on average (8% of the mean size, and at most 0.11 eV), and the change in the work of separation by 0.07 eV on average (8% of the mean size, and at most 0.18 eV). Harder searches on other potentials found a form over 0.05 eV lower, in the bulk or at the interface, in none of 20 random cases, and on the faces in 4 of 20. None of those tests had a compound wire or SiO2. This sort missed its lab check, of the sign of a guest's effect on adhesion. With the guest in the lowest form that counted on either face, r²SCAN (in some cases r²SCAN+rVV10) had the right sign in 12 of 13 cases where it lowers a measured adhesion, and in 6 of 11 where it raises one (3 of 11 before we found values on oxides' faces unsound, and stopped counting them). With the guest kept on the wire's face those were 9 of 13 and 9 of 11. Most of the measurements are loose, and a bare face can be far more reactive than a real one."}, {"for": ["coincidence interface of C54 TiSi2(001) with hcp Co(0001)"], "about": "A guest is kept to its named sort of site, in the bulk too, though it may prefer another. In our tests on 6 cases at interfaces, twice the area moved the lowest segregation energy by 0.04 eV on average (8% of the mean size, and at most 0.11 eV), and the change in the work of separation by 0.07 eV on average (8% of the mean size, and at most 0.18 eV). Harder searches on other potentials found a form over 0.05 eV lower, in the bulk or at the interface, in none of 20 random cases, and on the faces in 4 of 20. None of those tests had a compound wire or SiO2. This sort missed its lab check, of the sign of a guest's effect on adhesion. With the guest in the lowest form that counted on either face, r²SCAN (in some cases r²SCAN+rVV10) had the right sign in 12 of 13 cases where it lowers a measured adhesion, and in 6 of 11 where it raises one (3 of 11 before we found values on oxides' faces unsound, and stopped counting them). With the guest kept on the wire's face those were 9 of 13 and 9 of 11. Most of the measurements are loose, and a bare face can be far more reactive than a real one."}], "members": [{"member": "coincidence interface of C54 TiSi2(001) with two sheets of graphene", "note": "So its faces are metastable, and the value of a guest that disturbs them is unsure by up to about 0.4 eV. The clean interface already has Si on a site of the crystal's Ti (2.0 Å from the plane). Sites here are named by their atoms in the clean cell. So a guest or vacancy in such an atom's place is really on the other sublattice, and its binding includes that antisite's removal, while the other element in its place restores the crystal's order.", "r²SCAN+rVV10": -0.69, "rev-vdW-DF2": -0.63, "RPBE+D4": -0.18}, {"member": "coincidence interface of C54 TiSi2(001) with Si-terminated 3C-SiC(111)", "note": "In r²SCAN, PBEsol and RPBE, on the faces, the cell without the guest is magnetic, and the guest can change its moments. The clean interface already has Ti on a site of the crystal's Si (0.8 Å from the plane) and Si on a site of the crystal's Ti (1.4 Å from the plane). Sites here are named by their atoms in the clean cell. So a guest or vacancy in such an atom's place is really on the other sublattice, and its binding includes that antisite's removal, while the other element in its place restores the crystal's order.", "PBEsol": -1.06, "RPBE": -0.78}, {"member": "coincidence interface of C54 TiSi2(001) with bcc Ta(110)", "note": "The clean TiSi2 parts more easily within itself, so this isn't where the joint would break, and its own atoms may also gain by staying on the other face.", "r²SCAN": -0.35, "RPBE": -0.24}, {"member": "coincidence interface of C54 TiSi2(001) with Ta-terminated WC-type TaN(0001)", "note": "In r²SCAN, at the interface, the cell without the guest is magnetic, which may be an artefact. In r²SCAN, on the faces, the cell without the guest is magnetic, which may be an artefact. The clean TiSi2 parts more easily within itself, so this isn't where the joint would break, and its own atoms may also gain by staying on the other face."}, {"member": "coincidence interface of C54 TiSi2(001) with hcp Co(0001)"}, {"member": "coincidence interface of C54 TiSi2(001) with Ru(0001)", "note": "The clean TiSi2 parts more easily within itself, so this isn't where the joint would break, and its own atoms may also gain by staying on the other face.", "r²SCAN": -0.28, "PBEsol": -0.34, "RPBE": -0.27}, {"member": "coherent interface of C54 TiSi2(001) with O-terminated α-quartz SiO2(0001)", "note": "Relaxed again without the guest, the host of the form on the TiSi2 ends in another form, 0.19 eV below the clean parted cell in r²SCAN. The guest's energies there count from that host. If it takes that form only once the guest has gone, they're too high by as much. In r²SCAN, on the faces, the cell without the guest is magnetic, which may be an artefact. The clean TiSi2 parts more easily within itself, so this isn't where the joint would break, and its own atoms may also gain by staying on the other face. So its faces are metastable, and the value of a guest that disturbs them is unsure by up to about 1.6 eV. The bare oxygen-rich face is far more reactive than a real one, and the lowest way of pairing its oxygens wasn't searched for.", "r²SCAN": -0.38, "PBEsol": -0.7, "RPBE": -0.32}]}, {"quantity": "change in the ideal work of separation, in eV for each guest, when the interface is parted into two free faces, with the guest on the face of the other material", "methods_and_checks": [{"for": ["coincidence interface of C54 TiSi2(001) with Si-terminated 3C-SiC(111)", "coincidence interface of C54 TiSi2(001) with bcc Ta(110)", "coincidence interface of C54 TiSi2(001) with Ta-terminated WC-type TaN(0001)", "coincidence interface of C54 TiSi2(001) with Ru(0001)"], "about": "r²SCAN relaxations, from a learned potential's search, with the other methods as single points on those structures, scaled to their own lattices. They're at 0 K, with one guest in a small periodic cell. A guest is kept to its named sort of site, in the bulk too, though it may prefer another. In our tests on 6 cases at interfaces, twice the area moved the lowest segregation energy by 0.04 eV on average (8% of the mean size, and at most 0.11 eV), and the change in the work of separation by 0.07 eV on average (8% of the mean size, and at most 0.18 eV). Harder searches on other potentials found a form over 0.05 eV lower, in the bulk or at the interface, in none of 20 random cases, and on the faces in 4 of 20. None of those tests had a compound wire or SiO2. This sort missed its lab check, of the sign of a guest's effect on adhesion. With the guest in the lowest form that counted on either face, r²SCAN (in some cases r²SCAN+rVV10) had the right sign in 12 of 13 cases where it lowers a measured adhesion, and in 6 of 11 where it raises one (3 of 11 before we found values on oxides' faces unsound, and stopped counting them). With the guest kept on the wire's face those were 9 of 13 and 9 of 11. Most of the measurements are loose, and a bare face can be far more reactive than a real one."}, {"for": ["coincidence interface of C54 TiSi2(001) with hcp Co(0001)"], "about": "A guest is kept to its named sort of site, in the bulk too, though it may prefer another. In our tests on 6 cases at interfaces, twice the area moved the lowest segregation energy by 0.04 eV on average (8% of the mean size, and at most 0.11 eV), and the change in the work of separation by 0.07 eV on average (8% of the mean size, and at most 0.18 eV). Harder searches on other potentials found a form over 0.05 eV lower, in the bulk or at the interface, in none of 20 random cases, and on the faces in 4 of 20. None of those tests had a compound wire or SiO2. This sort missed its lab check, of the sign of a guest's effect on adhesion. With the guest in the lowest form that counted on either face, r²SCAN (in some cases r²SCAN+rVV10) had the right sign in 12 of 13 cases where it lowers a measured adhesion, and in 6 of 11 where it raises one (3 of 11 before we found values on oxides' faces unsound, and stopped counting them). With the guest kept on the wire's face those were 9 of 13 and 9 of 11. Most of the measurements are loose, and a bare face can be far more reactive than a real one."}], "members": [{"member": "coincidence interface of C54 TiSi2(001) with Si-terminated 3C-SiC(111)", "note": "In r²SCAN, PBEsol and RPBE, on the faces, the cell without the guest is magnetic, and the guest can change its moments. The clean interface already has Ti on a site of the crystal's Si (0.8 Å from the plane) and Si on a site of the crystal's Ti (1.4 Å from the plane). Sites here are named by their atoms in the clean cell. So a guest or vacancy in such an atom's place is really on the other sublattice, and its binding includes that antisite's removal, while the other element in its place restores the crystal's order.", "r²SCAN": -1.65, "PBEsol": -1.98, "RPBE": -1.79}, {"member": "coincidence interface of C54 TiSi2(001) with bcc Ta(110)", "note": "The clean TiSi2 parts more easily within itself, so this isn't where the joint would break, and its own atoms may also gain by staying on the other face.", "r²SCAN": -0.14, "PBEsol": 0.15, "RPBE": -0.05}, {"member": "coincidence interface of C54 TiSi2(001) with Ta-terminated WC-type TaN(0001)", "note": "In r²SCAN, at the interface, the cell without the guest is magnetic, which may be an artefact. In r²SCAN, on the faces, the cell without the guest is magnetic, which may be an artefact. The clean TiSi2 parts more easily within itself, so this isn't where the joint would break, and its own atoms may also gain by staying on the other face.", "r²SCAN": -0.3, "PBEsol": 0.09, "RPBE": -0.14}, {"member": "coincidence interface of C54 TiSi2(001) with hcp Co(0001)"}, {"member": "coincidence interface of C54 TiSi2(001) with Ru(0001)", "note": "The clean TiSi2 parts more easily within itself, so this isn't where the joint would break, and its own atoms may also gain by staying on the other face.", "r²SCAN": -0.52, "PBEsol": -0.44, "RPBE": -0.4}]}]}